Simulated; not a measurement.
{"formula": "Ba4Tb2Cd3S10", "space_group": "Cmc2_1", "property": "refractive index and optical absorption", "method": {"name": "r²SCAN+rVV10 by independent particles, moved to HSE06's gap, without excitons, local fields, phonons or spin–orbit coupling", "program": "our DFT code", "known_error": "We have no test with 4f electrons held in the core, and in our tests on 54 other crystals with direct gaps over 1.2 eV, it missed the refractive index measured below the gap by 3% on average."}, "notes": ["The 4f electrons of Tb are held in the core, so every transition from or to them is missing, and the real crystal can absorb light below these onsets.", "The onsets share the error of HSE06's gap. In our tests on six semiconductors with 4f electrons in the core, HSE06's gap was narrower than the measured one, mostly an edge of absorption, by 0.35 eV on average and by up to 0.6.", "Coordinates of k are in the reciprocal axes of the conventional cell.", "The remaining notes are on the crystal's structure and ground state.", "Tb is calculated as trivalent, with its 4f electrons held in the core, so their moment and levels are left out. Its PAW file is pslibrary's, regenerated with an added f projector that was set by agreement with VASP.", "The gap in r²SCAN+rVV10 is usually too narrow, but the 4f levels that are left out, above all Pr's and Tb's, can really lie inside a wide gap, and make the real one narrower still."], "structure": {"cell": {"a": 4.154, "b": 17.915, "c": 26.622}, "sites": [["Ba", "4a", 0, 0.0754, 0], ["Ba", "4a", 0, 0.0969, 0.1824], ["Ba", "4a", 0, 0.3371, 0.9542], ["Ba", "4a", 0, 0.3401, 0.2349], ["Tb", "4a", 0, 0.0041, 0.3434], ["Tb", "4a", 0, 0.42, 0.0975], ["Cd", "4a", 0, 0.2814, 0.575], ["Cd", "4a", 0, 0.3372, 0.8053], ["Cd", "4a", 0, 0.3437, 0.3876], ["S", "4a", 0, 0.0758, 0.6651], ["S", "4a", 0, 0.0915, 0.5279], ["S", "4a", 0, 0.1514, 0.8332], ["S", "4a", 0, 0.1571, 0.3619], ["S", "4a", 0, 0.2674, 0.1116], ["S", "4a", 0, 0.2865, 0.7209], ["S", "4a", 0, 0.2926, 0.4754], ["S", "4a", 0, 0.4268, 0.5905], ["S", "4a", 0, 0.4823, 0.7763], ["S", "4a", 0, 0.4892, 0.4143]], "relaxed_in": "r²SCAN+rVV10", "starting_structure": "a calculated one from the Materials Project"}, "values": {"refractive_index_at_long_wavelengths": 2.33, "electronic_permittivity": 5.41, "refractive_index_at_589_nm": 2.45, "refractive_index_at_589_nm_by_polarisation": {"along a": 2.47, "along b": 2.43, "along c": 2.45}, "birefringence_at_long_wavelengths": 0.031, "birefringence_at_589_nm": 0.041, "abbe_number": 14, "onset_of_direct_absorption_at_1_per_μm_eV": 3.01, "onset_above_band_gap_eV": 0.31, "onset_of_direct_absorption_at_10_per_μm_eV": 3.76, "direct_absorption_at_589_nm_per_μm": 0, "efficiency_of_an_ideal_solar_cell_0.5_μm_thick_by_direct_absorption_percent": 4.2}, "ground_state": {"method": "r²SCAN+rVV10", "program": "our DFT code", "energy_above_hull_meV_per_atom": 8, "magnetic_order_without_4f_moments": "none"}, "notes_on_the_results": {"notes": ["Every transition is moved up by 0.57 eV, which makes the least direct gap 2.80 eV, as in HSE06. The band gap in HSE06 is 2.70 eV, and without phonons nothing is absorbed between the two.", "The transition across r²SCAN+rVV10's least direct gap, at the zone-boundary point k = (0, 1, 0), is weak: its Kane energy 2|p|²/m is 0.02 eV, as a mean over polarisations (0.00 along a, 0.00 along b and 0.05 along c). The first transition at that point whose mean Kane energy is 1 eV or more lies 0.79 eV higher.", "Some polarisation reaches 1 per μm at 2.95 eV, and at 3.13 eV all of them do, a spread of 0.18 eV. By axis, it is first reached at 2.95 eV along a, 3.01 eV along b and 3.13 eV along c.", "Up to 10 eV, the mean ε₂, smoothed by 0.1 eV, has a peak of 8.2 at 7.2 eV.", "Sunlight (AM1.5G) offers 4.0 mA/cm² above the band gap of 2.70 eV, of which a film 500 nm thick on a mirror, with no reflection at its front, absorbs 1.9 by direct transitions. With only the radiative loss of a perfect absorber with that gap, a film's efficiency would be 4.2%."]}, "run_times": {"this_property": ["Our DFT code, HSE06 single point with band energies (38 atoms, 12 k-points, bands at 3 k-points): 11 min on 32 vCPUs (AMD EPYC).", "Our DFT code, r²SCAN+rVV10 single point with independent-particle optics (38 atoms, 20 k-points, 420 bands, k·p interpolation between the k-points): 1.9 min on 16 vCPUs (AMD EPYC).", "Our DFT code, r²SCAN+rVV10 single point with independent-particle optics (38 atoms, 20 k-points, 1 k-point for the optics, 127 empty bands): 1.7 min on 16 vCPUs (AMD EPYC).", "Together these used 6.8 vCPU-hours."]}}